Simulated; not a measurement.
{"formula": "Ge7Si9", "space_group": "Pm", "property": "electric field gradients and quadrupole couplings", "method": {"name": "r²SCAN", "program": "dft", "known_error": "In our tests on 74 crystals, 83 quadrupole couplings of various elements lay typically 10% from the measured ones, and within 25% four times in five, though small ones can be far off."}, "notes": ["The gradients are for atoms at rest. Vzz is the tensor's principal value of largest size. A coupling is the size of eQVzz/h, for the isotope's tabulated quadrupole moment Q (Stone, IAEA, INDC(NDS)-0833, 2021). A site's number counts its element's sites in the structure's order."], "caution": "Some of these results are doubtful; see the notes after them.", "structure": {"cell": {"a": 11.069, "b": 3.915, "c": 15.656, "beta": 90}, "sites": [["Ge", "1a", 0, 0, 0], ["Ge", "1a", 0.0033, 0, 0.4967], ["Ge", "1a", 0.0076, 0, 0.2487], ["Ge", "1a", 0.1261, 0, 0.6267], ["Ge", "1a", 0.1308, 0, 0.8733], ["Ge", "1a", 0.4998, 0, 0.4986], ["Ge", "1a", 0.6266, 0, 0.6267], ["Ge", "1a", 0.6306, 0, 0.3724], ["Ge", "1b", 0.253, 0.5, 0.1226], ["Ge", "1b", 0.2568, 0.5, 0.6262], ["Ge", "1b", 0.3813, 0.5, 0.2502], ["Ge", "1b", 0.3837, 0.5, 0.9964], ["Ge", "1b", 0.7574, 0.5, 0.625], ["Ge", "1b", 0.8768, 0.5, 0.2483], ["Si", "1a", 0.1286, 0, 0.1228], ["Si", "1a", 0.1329, 0, 0.3737], ["Si", "1a", 0.5038, 0, 0.7532], ["Si", "1a", 0.5066, 0, 0.2467], ["Si", "1a", 0.5094, 0, 0.9981], ["Si", "1a", 0.6292, 0, 0.123], ["Si", "1a", 0.6314, 0, 0.8745], ["Si", "1a", 1.0005, 0, 0.7511], ["Si", "1b", 0.2536, 0.5, 0.3751], ["Si", "1b", 0.2565, 0.5, 0.8725], ["Si", "1b", 0.3753, 0.5, 0.4983], ["Si", "1b", 0.3824, 0.5, 0.7516], ["Si", "1b", 0.751, 0.5, 0.1225], ["Si", "1b", 0.7534, 0.5, 0.874], ["Si", "1b", 0.7551, 0.5, 0.3749], ["Si", "1b", 0.8739, 0.5, 0.9989], ["Si", "1b", 0.8781, 0.5, 0.4972], ["Si", "1b", 0.8799, 0.5, 0.7521]], "relaxed_in": "r²SCAN", "starting_structure": "a calculated one from the Open Quantum Materials Database"}, "values": {"sites": {"Ge1": {"Vzz_1e21_V_per_m2": 2.54, "asymmetry": 0.29, "Vzz_axis": "towards a neighbouring Ge", "isotope": "73Ge", "quadrupole_coupling_size_MHz": 12.0, "highest_NQR_line_MHz": 1.99}, "Ge2": {"Vzz_1e21_V_per_m2": 2.18, "asymmetry": 0.08, "Vzz_axis": "towards a neighbouring Ge", "isotope": "73Ge", "quadrupole_coupling_size_MHz": 10.3, "highest_NQR_line_MHz": 1.72}, "Ge3": {"Vzz_1e21_V_per_m2": -2.09, "asymmetry": 0.8, "Vzz_axis": "at 23° to its shortest bond (to Si)", "isotope": "73Ge", "quadrupole_coupling_size_MHz": 9.92, "highest_NQR_line_MHz": 1.56}, "Ge4": {"Vzz_1e21_V_per_m2": -2.09, "asymmetry": 0.42, "Vzz_axis": "towards a neighbouring Si", "isotope": "73Ge", "quadrupole_coupling_size_MHz": 9.9, "highest_NQR_line_MHz": 1.63}, "Ge5": {"Vzz_1e21_V_per_m2": 2.49, "asymmetry": 0.19, "Vzz_axis": "towards a neighbouring Ge", "isotope": "73Ge", "quadrupole_coupling_size_MHz": 11.8, "highest_NQR_line_MHz": 1.96}, "Ge6": {"Vzz_1e21_V_per_m2": 2.53, "asymmetry": 0.99, "isotope": "73Ge", "quadrupole_coupling_size_MHz": 12.0, "highest_NQR_line_MHz": 1.83}, "Ge7": {"Vzz_1e21_V_per_m2": -1.68, "asymmetry": 0.56, "Vzz_axis": "towards a neighbouring Si", "isotope": "73Ge", "quadrupole_coupling_size_MHz": 7.96, "highest_NQR_line_MHz": 1.29}, "Ge8": {"Vzz_1e21_V_per_m2": 2.44, "asymmetry": 0.13, "Vzz_axis": "towards a neighbouring Ge", "isotope": "73Ge", "quadrupole_coupling_size_MHz": 11.6, "highest_NQR_line_MHz": 1.93}, "Ge9": {"Vzz_1e21_V_per_m2": 2.48, "asymmetry": 0.99, "isotope": "73Ge", "quadrupole_coupling_size_MHz": 11.7, "highest_NQR_line_MHz": 1.79}, "Ge10": {"Vzz_1e21_V_per_m2": -1.63, "asymmetry": 0.75, "Vzz_axis": "at 24° to its shortest bond (to Si)", "isotope": "73Ge", "quadrupole_coupling_size_MHz": 7.7, "highest_NQR_line_MHz": 1.22}, "Ge11": {"Vzz_1e21_V_per_m2": 2.16, "asymmetry": 0.28, "Vzz_axis": "towards a neighbouring Ge", "isotope": "73Ge", "quadrupole_coupling_size_MHz": 10.2, "highest_NQR_line_MHz": 1.69}, "Ge12": {"Vzz_1e21_V_per_m2": 2.2, "asymmetry": 0.12, "Vzz_axis": "towards a neighbouring Ge", "isotope": "73Ge", "quadrupole_coupling_size_MHz": 10.4, "highest_NQR_line_MHz": 1.73}, "Ge13": {"Vzz_1e21_V_per_m2": -1.28, "asymmetry": 0.75, "Vzz_axis": "along c", "isotope": "73Ge", "quadrupole_coupling_size_MHz": 6.08, "highest_NQR_line_MHz": 0.966}, "Ge14": {"Vzz_1e21_V_per_m2": -1.52, "asymmetry": 0.83, "Vzz_axis": "at 17° to its shortest bond (to Si)", "isotope": "73Ge", "quadrupole_coupling_size_MHz": 7.19, "highest_NQR_line_MHz": 1.13}, "Si1": {"Vzz_1e21_V_per_m2": -0.095, "asymmetry": 0.3}, "Si2": {"Vzz_1e21_V_per_m2": -0.64, "asymmetry": 1.0}, "Si3": {"Vzz_1e21_V_per_m2": 0.69, "asymmetry": 0.22}, "Si4": {"Vzz_1e21_V_per_m2": -0.71, "asymmetry": 0.09}, "Si5": {"Vzz_1e21_V_per_m2": -0.81, "asymmetry": 0.84}, "Si6": {"Vzz_1e21_V_per_m2": -0.25, "asymmetry": 0.14}, "Si7": {"Vzz_1e21_V_per_m2": -0.2, "asymmetry": 0.89}, "Si8": {"Vzz_1e21_V_per_m2": 0.6, "asymmetry": 0.94}, "Si9": {"Vzz_1e21_V_per_m2": 0.92, "asymmetry": 0.36}, "Si10": {"Vzz_1e21_V_per_m2": -0.91, "asymmetry": 0.11}, "Si11": {"Vzz_1e21_V_per_m2": -0.81, "asymmetry": 0.22}, "Si12": {"Vzz_1e21_V_per_m2": 0.79, "asymmetry": 0.55}, "Si13": {"Vzz_1e21_V_per_m2": 0.77, "asymmetry": 0.23}, "Si14": {"Vzz_1e21_V_per_m2": -0.162, "asymmetry": 0.58}, "Si15": {"Vzz_1e21_V_per_m2": -0.85, "asymmetry": 0.2}, "Si16": {"Vzz_1e21_V_per_m2": -0.77, "asymmetry": 0.89}, "Si17": {"Vzz_1e21_V_per_m2": -0.91, "asymmetry": 0.29}, "Si18": {"Vzz_1e21_V_per_m2": 0.77, "asymmetry": 0.02}}}, "ground_state": {"method": "r²SCAN", "program": "dft", "energy_above_hull_meV_per_atom": 9, "magnetic_order": "none"}, "notes_on_the_results": {"notes": ["By Löwdin's projections, Ge1's p orbital along the axis of Vzz holds 0.91 electrons, and the two across it 0.94 each on average; Ge5's p orbital along the axis of Vzz holds 0.91 electrons, and the two across it 0.94 each on average; Ge6's p orbital along the axis of Vzz holds 0.91 electrons, and the two across it 0.93 each on average. These counts move charge from anions to cations, so they compare only between sites with like neighbours, and to about 0.03 electron. In our tests an imbalance of under 0.2 electron followed the gradient poorly.", "Where the asymmetry is near 1, Vzz's sign and axis say little.", "The remaining notes are on the crystal's structure and ground state.", "At its size, the gap in r²SCAN is typically 20 to 40% too narrow, by our tests, and can be under half the real one."]}, "run_times": {"this_property": ["r²SCAN single point with electric field gradients (32 atoms, 60 k-points): 24 s on 16 vCPUs (AMD EPYC).", "r²SCAN single point (32 atoms, 60 k-points): 42 s on 16 vCPUs (AMD EPYC).", "Together these used 18 vCPU-minutes."]}}